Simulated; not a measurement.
{"formula": "Rb2Mg2InCl7", "space_group": "I4/mmm", "property": "relaxed structure and formation energy", "method": {"name": "r²SCAN+rVV10", "program": "dft"}, "notes": ["A learned potential took the relaxation's first steps, and DFT finished it. No distortion of lower symmetry was looked for, except any that an order of spins or orbitals brings, so the crystal may be unstable against one.", "The hull is built from a list of measured and predicted phases of these elements, in the same method. Most of those were relaxed by a learned potential and then loosely by DFT, which in a few left the potential's cell as it was.", "A label such as Cl1 counts that element's sites, in the structure's order.", "The formation energy is relative to bcc Rb, hcp Mg, fcc In and Cl₂ molecules.", "Our list of phases has no other structure of this formula, so none was compared.", "The gap of a halide in r²SCAN+rVV10 is typically 25 to 35% too narrow, by our tests."], "structure": {"cell": {"a": 4.949, "c": 25.885}, "sites": [["Rb", "4e", 0, 0, 0.1822], ["Mg", "4e", 0, 0, 0.4029], ["In", "2a", 0, 0, 0], ["Cl", "2b", 0, 0, 0.5], ["Cl", "4e", 0, 0, 0.3074], ["Cl", "8g", 0, 0.5, 0.0938]], "relaxed_in": "r²SCAN+rVV10", "before_relaxation": {"source": "a calculated one from the Alexandria database", "space_group": "I4/mmm", "cell": {"a": 5.047, "c": 26.351}, "sites": [["Rb", "4e", 0, 0, 0.1823], ["Mg", "4e", 0, 0, 0.4034], ["In", "2a", 0, 0, 0], ["Cl", "2b", 0, 0, 0.5], ["Cl", "4e", 0, 0, 0.3088], ["Cl", "8g", 0, 0.5, 0.0938]]}}, "values": {"formation_energy_eV_per_atom": -2.066, "energy_above_hull_meV_per_atom": 25, "cohesive_energy_eV_per_atom": 3.49, "band_gap_eV": 4.45, "gap_is_direct": false, "least_direct_gap_eV": 4.54, "density_g_per_cm3": 3.05, "volume_Å3_per_atom": 26.42, "magnetic_order": "none", "dimensions_of_bonding": 3, "is_polar": false, "nearest_neighbours_Å": {"Mg–Cl": 2.47, "Rb–Cl": 3.24, "In–Cl": 3.47}, "neighbours": {"Rb": "9 Cl (1 at 3.24, 4 at 3.37 and 4 at 3.51 Å)", "Mg": "6 Cl (1 at 2.47, 4 at 2.48 and 1 at 2.51 Å) [MgCl₆ octahedron]", "In": "12 Cl (8 at 3.47 and 4 at 3.50 Å) [InCl₁₂ cuboctahedron]", "Cl1": "2 Mg at 2.51 Å (180° apart) and 4 In at 3.50 Å", "Cl2": "1 Mg at 2.47 Å and 5 Rb (1 at 3.24 and 4 at 3.51 Å)", "Cl3": "2 Mg at 2.48 Å (176° apart), 2 Rb at 3.37 Å and 2 In at 3.47 Å"}, "lowest_mixture_of_other_formulas": [{"formula": "RbMgCl3", "space_group": "P6_3/mmc", "share_of_atoms": 0.833, "formation_energy_eV_per_atom": -2.307, "structure_is_from": "the Materials Project"}, {"formula": "In7Cl9", "space_group": "Pa-3", "share_of_atoms": 0.148, "formation_energy_eV_per_atom": -1.137, "structure_is_from": "the Materials Project"}, {"formula": "In", "share_of_atoms": 0.018}], "energy_above_that_mixture_meV_per_atom": 25}, "notes_on_the_results": {"notes": ["Through its 6 Cl, Mg shares faces with 4 In, and corners with 5 Mg (Mg–Cl–Mg 176 to 180°). Through its 12 Cl, In shares faces with 8 Mg and 4 In, and corners with 4 In. That count leaves out Rb.", "No moments survive from a start with parallel spins.", "The band gap is indirect, from the zone-boundary point k = (0.5, 0, 0.5) to the zone-boundary point k = (0, 0, 1). The least direct gap lies at the zone-boundary point k = (0.5, 0, 0.5). Here k is in the reciprocal axes of the conventional cell."], "on_the_method": {"known_error": "On compounds with a large volume per atom in our tests, it missed measured formation enthalpies by 0.06 eV per atom and volumes by 1.7% on average. Its competing phases and elements may have used any of our builds. Put on one zero, their energies agreed within 0.13 meV per atom in nine of ten, but about one magnetic run in fifty ended in another state."}}, "run_times": {"relaxation_and_ground_state": ["The learned potential PET-MAD, first guess at the structure, which DFT may not use (12 atoms): 14 s on 4 vCPUs (AMD EPYC).", "r²SCAN+rVV10 single point (12 atoms, 49 k-points, spin-polarised): 14 s on 4 vCPUs (Intel Xeon).", "r²SCAN+rVV10 relaxation (12 atoms, 49 k-points, 6 steps): 18 s on 4 vCPUs (Intel Xeon).", "r²SCAN+rVV10 relaxation (12 atoms, 128 k-points, 2 steps): 5 s on 16 vCPUs (Intel Xeon).", "r²SCAN+rVV10 single point with band energies (12 atoms, 49 k-points, bands at 50 k-points): 9 s on 16 vCPUs (Intel Xeon).", "r²SCAN+rVV10 single point with band energies, 2 runs (12 atoms, 49 k-points): 12 s (bands at 22 k-points) and 16 s (bands at 27 k-points) on 4 vCPUs (Intel Xeon).", "Together these used 8.7 vCPU-minutes."]}}